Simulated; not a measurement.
{"formula": "Fe7Ir", "space_group": "P4/mmm", "property": "magnetocrystalline anisotropy and orbital moments", "method": {"name": "r²SCAN with spin–orbit coupling, in the projected form, by second variation, summed by tetrahedra, without the spins' canting", "program": "dft", "known_error": "On 20 ferromagnetic metals in our tests, given their measured structures and orders, it had the measured easy direction for 16 and the anisotropy constant within a factor of two for 10, but another order can reverse its sign. r²SCAN has no unique form for spins that can tilt. On 60 random magnets with small cells, in the DFT code but with smearing, older PAW data and coarser k-meshes, the spin–orbit part in its multicollinear form, which we trust less, differed from the projected form's by a median of 21%, and had the other sign for 6."}, "notes": ["These values belong to the calculated collinear order, which may well not be the real one, and another order would have others.", "With so heavy an element, second variation can be a third off a self-consistent result.", "The anisotropy is for 0 K, and includes the dipolar energy. We haven't tested the orbital moments against measurements.", "An element's sites are numbered as they come in the structure.", "The remaining notes are on the crystal's structure and ground state.", "The magnetic orders were compared without spin–orbit coupling, which is strong on Ir, and can change which is lowest.", "r²SCAN can give a metal moments that are too large, or that the real one lacks, and can choose the wrong order."], "values": {"anisotropy_constant_MJ_per_m3": -4.16, "anisotropy_energy_meV_per_magnetic_atom": -0.36, "easy_plane_at_right_angles_to": "c", "direction_is_clear_of_the_k_point_error": true, "field_that_turns_it_out_of_the_plane_T": 4.4, "spin_magnetisation_T": 2.37, "orbital_moments_μB": {"spins along c": {"Fe1": 0.042, "Fe2": 0.073, "Fe3": 0.051, "Fe4": 0.076, "Ir": 0.067}, "spins along a": {"Fe1": 0.046, "Fe2": 0.062, "Fe3": 0.066, "Fe4": 0.076, "Ir": 0.05}}}, "structure": {"cell": {"a": 4.107, "c": 5.793}, "sites": [["Fe", "1a", 0, 0, 0], ["Fe", "1b", 0, 0, 0.5], ["Fe", "1c", 0.5, 0.5, 0], ["Fe", "4i", 0, 0.5, 0.2444], ["Ir", "1d", 0.5, 0.5, 0.5]], "relaxed_in": "r²SCAN", "starting_structure": "a calculated one from the Open Quantum Materials Database"}, "ground_state": {"method": "r²SCAN", "program": "dft", "energy_above_hull_meV_per_atom": 0, "magnetic_order": "ferromagnetic"}, "notes_on_the_results": {"notes": ["Spin–orbit coupling is added to the collinear state by second variation. In r²SCAN the spin moments within atomic spheres are Fe1 2.84, Fe2 2.85, Fe3 2.76, Fe4 2.92, Ir 0.74 μB. The magnetic atoms are taken to be those of Fe1, Fe2, Fe3 and Fe4.", "The spins lie in the plane at right angles to c. Along c they cost 0.363 meV per magnetic atom more, so K = −4.16 MJ/m³, to within about 0.23 from the k-points and how they are summed.", "In meV per magnetic atom, the energy along a less that along c is made of −0.357 from spin–orbit coupling in second variation with smearing, −0.004 from removing the smearing and −0.002 from the dipolar fields between the atoms (without a sample's shape). Half the change in each element's spin–orbit energy is Fe +0.035, Ir −0.381. That splits what two elements cause together equally between them, and would add up to the first part if second order were exact.", "Orbital moments are means over a site's atoms, projected on orthogonalised (Löwdin) atomic orbitals, in second variation, and positive where parallel to the atom's spin.", "As a magnet it has no easy axis, and so no magnetic hardness.", "The dipolar part is summed over the spin density of the run without spin–orbit coupling. It leaves out each atom's field on itself, taking an atom to be all the points that lie nearest to it.", "In its projected form, r²SCAN sees the spin density only along the direction that is being tested, so a tilt of the spins away from that direction has no exchange field. Symmetry lets the spins cant when they lie along some of these directions. The projected form leaves out the energy of that canting, which can exceed the whole anisotropy, and reverse its sign.", "The finest k-mesh has 4,536 points. The directions' energies are summed on it by tetrahedra, which have no smearing but converge more slowly with the k-mesh. The density, the spin and orbital moments and the elements' shares have a Gaussian smearing of 0.1 eV. The PAW data and the cutoff, of 627 eV, are the defaults of the DFT code."]}, "run_times": {"this_property": ["r²SCAN single point (8 atoms, 567 k-points, spin-polarised): 16 s on 4 vCPUs (Intel Xeon).", "NumPy and SciPy, dipolar sum over the spin density: 3 s on 4 vCPUs (Intel Xeon).", "r²SCAN single point with force-theorem magnetic anisotropy, continued from the converged state (8 atoms, 567 k-points, 4,536-point k-mesh for the non-self-consistent bands, spin-polarised): 3.7 min on 4 vCPUs (Intel Xeon).", "Together these used 16 vCPU-minutes."]}}